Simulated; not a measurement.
{"material": "amorphous Y₀.₇Mg₀.₃O₁.₃₅ on GaN", "family": "amorphous insulators on GaN and silicon carbide", "design": {"channel": "GaN", "host": "Y", "guest": "Mg", "share": 0.3, "nitrogen": 0}, "what": "band alignment of amorphous Y₀.₇Mg₀.₃O₁.₃₅ on GaN(0001)", "method": "The line-up is the mean of 10 stacks in r²SCAN, and the insulator's edges are the median of 6 vibrating cells in dielectric-dependent PBE0. All were quenched with the learned potential PET-MAD. The channel's edges are HSE06's, with spin–orbit coupling. The code is our DFT code, but for the channel's lattice and spin–orbit shift and the permittivity, which are VASP's. The interfaces are abrupt, with no interlayer. A stack has a gap if r²SCAN gives it over 0.3 eV at its one k-point. The others are averaged in, and the barriers are unsound if they are the majority. The optical permittivity is from r²SCAN in VASP.", "check_against_measurements": {"summary": "Barriers for holes were compared with 18 photoemission values from three groups, mostly of simple oxides on GaN. A change of insulator within one group's values was 0.63 eV off, against 1.03 eV for predicting no change, but among the metal oxides alone it was hardly better than predicting no change. Barriers for electrons failed the same check (1.6 eV off, no better than no change), and oxynitrides, the interface's own dipole and the other properties are unchecked.", "properties": {"barrier for holes": {"bar": "missed, with an error in a change of 0.63 eV, where 0.5 was allowed and predicting no change gives 1.03", "least_change_taken_as_resolved": "0.65 eV"}}, "failed": {"barrier for electrons": "an error in a change of 1.63 eV, against a bar of 0.50 and 1.60 for predicting no change"}}, "known_limit": "Against 12 measured cases on GaN and SiC, ten of this method's conduction edges were within about 0.8 eV, as often high as low. MgO's was about 3 eV too low, and that of an oxide of Al and Ti 1.5 eV too high. So a change in the barrier for electrons between insulators was no better than predicting none.", "caveats": ["By our own rule, a cell is partly crystallised if its cations' strongest Bragg peak is over half a perfect crystal's. Glassy ones have 0.15 to 0.4 of it, and some lie between.", "The hybrid's gaps of these glasses can miss those of real films by about 2 eV either way. Silica's is 9.9 eV against a measured 8.9 (Afanas'ev and Stesmans, 2000), and MgO's barriers on GaN are 2.3 eV for holes and 0.1 for electrons, against a measured 1.2 and 2.8 (Supardan and colleagues, 2019)."], "percent_of_stacks_with_a_gap": 100.0, "channel_gap_ev": 3.154, "values": {"electron_barrier_ev": 1.364, "hole_barrier_ev": 1.123, "insulator_gap_ev": 5.642, "density_g_cm3": 4.523, "optical_permittivity": 3.577}, "standard_errors_of_sampling": {"electron_barrier_ev": 0.139, "hole_barrier_ev": 0.12, "insulator_gap_ev": 0.087, "density_g_cm3": 0.014, "optical_permittivity": 0.012}, "partly_crystallised_but_counted_with_the_rest": {"stacks": "2 of 10", "cells_of_the_glass": "0 of 6"}, "definitions": "The barrier for holes is the channel's valence edge less the insulator's, and that for electrons is the insulator's conduction edge less the channel's. By our own rule, the glass's valence edge passes over one filled level for every 20 anions, which in oxides usually puts it 0.2 to 0.7 eV under the highest, and with nitrogen can put it further. Its conduction edge passes over up to as many empty levels that are spread over fewer than ten atoms.", "run_times": ["r²SCAN and HSE06 on the channel's crystal in our DFT code (4 atoms): 11 s on 16 vCPUs (Intel Xeon).", "melt, quench and vibrations of the glass with PET-MAD, 6 runs (101 atoms): 1,499 to 1,722 s each on 4 vCPUs (AMD EPYC).", "r²SCAN relaxation of the glass in our DFT code, 6 runs (101 atoms): 136 to 743 s each on 16 vCPUs (AMD EPYC, Intel Xeon).", "levels of the glass in our DFT code, once with HSE06 and twice with dielectric-dependent PBE0, 6 runs (101 atoms): 193 to 607 s each on 16 vCPUs (AMD EPYC, Intel Xeon).", "melt and quench of the insulator on the channel with PET-MAD, 10 runs (285 atoms): 674 to 2,874 s each on 16 vCPUs (AMD EPYC, Intel Xeon).", "r²SCAN relaxation of the stack in our DFT code, 10 runs (375 atoms): 309 to 876 s each on 16 vCPUs (AMD EPYC, Intel Xeon)."]}